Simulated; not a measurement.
{"formula": "SrCuF4", "space_group": "I4_1/a", "property": "refractive index and optical absorption", "method": {"name": "r²SCAN by independent particles, moved to HSE06's gap, without excitons, local fields, phonons or spin–orbit coupling", "program": "dft", "known_error": "We have no test on magnets, and in our tests on 54 other crystals with direct gaps over 1.2 eV, it missed the refractive index measured below the gap by 3% on average."}, "notes": ["The onsets share the error of HSE06's gap. In our tests on 44 magnetic insulators of 3d metals, HSE06 missed the measured gap, mostly an edge of absorption, by 0.7 eV on average, and was usually too wide.", "Coordinates of k are in the reciprocal axes of the conventional cell.", "The remaining notes are on the crystal's structure and ground state.", "r²SCAN can choose the wrong magnetic order, or give one to a crystal that really has none."], "caution": "Some of these results are doubtful; see the notes after them.", "values": {"refractive_index_at_long_wavelengths": 1.47, "electronic_permittivity": 2.15, "refractive_index_at_589_nm": 1.47, "refractive_index_at_589_nm_by_polarisation": {"across c": 1.49, "along c": 1.45}, "birefringence_at_long_wavelengths": 0.04, "birefringence_at_589_nm": 0.043, "abbe_number": 83, "onset_of_direct_absorption_at_1_per_μm_eV": 5.36, "onset_above_band_gap_eV": 0.0, "onset_of_direct_absorption_at_10_per_μm_eV": 5.42, "direct_absorption_at_589_nm_per_μm": 0, "efficiency_of_an_ideal_solar_cell_0.5_μm_thick_by_direct_absorption_percent": 0.0}, "structure": {"origin_choice": 2, "cell": {"a": 5.653, "c": 10.73}, "sites": [["Sr", "4a", 0, 0.25, 0.125], ["Cu", "4b", 0, 0.25, 0.625], ["F", "16f", 0.1334, 0.0395, 0.3224]], "relaxed_in": "r²SCAN", "starting_structure": "a calculated one from the Alexandria database"}, "ground_state": {"method": "r²SCAN", "program": "dft", "energy_above_hull_meV_per_atom": 74, "magnetic_order": "antiferromagnetic"}, "notes_on_the_results": {"notes": ["Every transition is moved up by 3.22 eV, which makes the least direct gap 5.36 eV, as in HSE06. That is also its band gap.", "The transition across r²SCAN's least direct gap, at the zone-boundary point k = (0, 0, 1), is weak: its Kane energy 2|p|²/m is 0.03 eV, as a mean over polarisations (0.02 across c and 0.03 along c). That is summed over the 3 transitions within about 0.03 eV of the lowest. No transition at that point up to 3.0 eV higher has a mean Kane energy of 1 eV. But absorption is strong just above that gap, so the transition across the least direct gap doesn't describe the edge.", "The polarisations' onsets lie close together: their spread, from where one reaches 1 per μm to where all do, is 0.01 eV.", "Up to 12 eV, the mean ε₂, smoothed by 0.1 eV, has 5 peaks, of which the lowest in energy and the most prominent are 0.16 at 5.9 eV, 0.52 at 7.6 eV, 1.9 at 8.9 eV and 0.60 at 9.9 eV.", "The shift exceeds the gap that it corrects, so the strength of the absorption near the edge is uncertain. Where that absorption is strong, the index is uncertain too, even at long wavelengths. In a magnet one shift for all transitions is crude, and those within an ion's own shell, which colour many such crystals, are missing.", "The remaining notes are on the crystal's structure and ground state.", "The crystal lies 74 meV per atom above another structure of this formula, a measured one (COD 1534089) in space group I4/mcm.", "Without a U, the gap in r²SCAN of a compound with moments on an open d shell can be several times too narrow."]}, "run_times": {"this_property": ["HSE06 single point with band energies (12 atoms, 4×4×4 k-mesh, bands at 1 k-point, spin-polarised): 34 s on 16 vCPUs (Intel Xeon).", "r²SCAN single point with independent-particle optics (12 atoms, 245 k-points, 104 bands, k·p interpolation between the k-points, spin-polarised): 97 s on 4 vCPUs (AMD EPYC).", "r²SCAN single point with independent-particle optics (12 atoms, 245 k-points, 1 k-point for the optics, 28 empty bands, spin-polarised): 29 s on 16 vCPUs (AMD EPYC).", "Together these used 23 vCPU-minutes."]}}